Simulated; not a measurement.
{"series": "On fluorinated β-Ga₂O₃(010), with 11.6 F per nm², one Ga atom takes one acnac after another", "what_changes": "their number", "about": "These values are gathered from the members' own records, and the series may have further members that aren't given here. A pair of members is compared in the methods that have both. The methods disagree on it if two put it in opposite orders, each by more than any stated margin, and it's otherwise too close to tell if one is within that margin. Signs are counted likewise. A percentage is null where the mean size is within the margin. Agreement between methods doesn't show that they're right.", "quantities": [{"quantity": "the energy to take up the last ligand from its acid, in eV", "methods_and_checks": ["A model of a step in thermal atomic layer etching. Materials and reagents are varied systematically, so this pair needn't be a known or workable etch. Each value is the energy of its equation's right side less the left, so a large positive one is a very unfavourable step. What isn't in square brackets is a gas. Each gas is the one written molecule, though some would condense or form dimers, as those of Al and Ga do strongly. Plane-wave PAW DFT, with no zero-point terms. Learned potentials proposed the structures, r²SCAN+rVV10 converged them, and any other method is a single point on those. RPBE has no dispersion term, so can put a state that dispersion binds, as it does a large adsorbed molecule, far too high. This sort missed our check against the temperatures at which chlorosilanes and TiCl₄ begin to etch fluoride powders, which tests only an order. Over 17 cases, the energy of an atom's whole removal from one flat face in r²SCAN+rVV10 put 28 of 38 like pairs (74%) in the measured order, where the mark was 75% and chance gives 50%. Those cases rest on seven slabs, and no other ligand or sort of surface was tested. With two or more ligands on the atom, one search alone can miss a far lower form. "], "members": [{"member": "1", "note": "[surface] + Hacnac → [Ga with 1 acnac] + HF. acnac is 4-iminopent-2-en-2-olate. The whole face can rebuild to a lower form.", "r²SCAN+rVV10": -1.35, "HSE06-D3(BJ)": -1.4, "rev-vdW-DF2": -1.16, "RPBE": -0.3, "ωB97M-V": -1.4}, {"member": "2", "note": "[Ga with 1 acnac] + Hacnac → [Ga with 2 acnac] + HF. acnac is 4-iminopent-2-en-2-olate. By a learned potential, the surface with 2 acnac on its Ga atom and 2 F fewer is metastable by about 0.9 eV. The whole face can rebuild to a lower form.", "r²SCAN+rVV10": -0.34, "HSE06-D3(BJ)": -0.38, "rev-vdW-DF2": -0.21, "RPBE": 0.92, "ωB97M-V": -0.48}, {"member": "3", "note": "[Ga with 2 acnac] + Hacnac → [Ga with 3 acnac] + HF. With 3 acnac, the Ga atom has moved 3.3 Å from its site, and is already partly removed. acnac is 4-iminopent-2-en-2-olate. By a learned potential, the surface with 2 acnac on its Ga atom and 2 F fewer is metastable by about 0.9 eV. The whole face can rebuild to a lower form.", "r²SCAN+rVV10": -0.28, "HSE06-D3(BJ)": -0.47, "rev-vdW-DF2": -0.4, "RPBE": 0.38, "ωB97M-V": -0.37}], "agreement": {"margin": 0.03, "all methods but RPBE": {"on_each_member's_sign": {"agree": 3, "disagree": 0}, "on_each_pair's_order": {"agree": 2, "disagree": 1}}, "all methods": {"on_each_member's_sign": {"agree": 1, "disagree": 2}, "on_each_pair's_order": {"agree": 2, "disagree": 1}}, "HSE06-D3(BJ) against r²SCAN+rVV10": {"on_each_member's_sign": {"agree": 3, "disagree": 0}, "on_each_pair's_order": {"agree": 2, "disagree": 1}, "mean_difference": -0.0933, "mean_absolute_difference_as_percent_of_the_mean_size": 14.2, "mean_absolute_difference_in_changes_between_members_as_percent_of_their_mean_size": 14.0}, "rev-vdW-DF2 against r²SCAN+rVV10": {"on_each_member's_sign": {"agree": 3, "disagree": 0}, "on_each_pair's_order": {"agree": 2, "disagree": 1}, "mean_difference": 0.0667, "mean_absolute_difference_as_percent_of_the_mean_size": 22.3, "mean_absolute_difference_in_changes_between_members_as_percent_of_their_mean_size": 29.0}, "ωB97M-V against r²SCAN+rVV10": {"on_each_member's_sign": {"agree": 3, "disagree": 0}, "on_each_pair's_order": {"agree": 3, "disagree": 0}, "mean_difference": -0.0933, "mean_absolute_difference_as_percent_of_the_mean_size": 14.2, "mean_absolute_difference_in_changes_between_members_as_percent_of_their_mean_size": 8.4}, "RPBE against r²SCAN+rVV10": {"on_each_member's_sign": {"agree": 1, "disagree": 2}, "on_each_pair's_order": {"agree": 2, "disagree": 1}, "mean_difference": 0.99, "mean_absolute_difference_as_percent_of_the_mean_size": 150.8, "mean_absolute_difference_in_changes_between_members_as_percent_of_their_mean_size": 56.1}}}, {"quantity": "the energy for the atom to leave with its ligands, in eV", "methods_and_checks": ["A model of a step in thermal atomic layer etching. Materials and reagents are varied systematically, so this pair needn't be a known or workable etch. Each value is the energy of its equation's right side less the left, so a large positive one is a very unfavourable step. What isn't in square brackets is a gas. Each gas is the one written molecule, though some would condense or form dimers, as those of Al and Ga do strongly. Plane-wave PAW DFT, with no zero-point terms. Learned potentials proposed the structures, r²SCAN+rVV10 converged them, and any other method is a single point on those. RPBE has no dispersion term, so can put a state that dispersion binds, as it does a large adsorbed molecule, far too high. This sort missed our check against the temperatures at which chlorosilanes and TiCl₄ begin to etch fluoride powders, which tests only an order. Over 17 cases, the energy of an atom's whole removal from one flat face in r²SCAN+rVV10 put 28 of 38 like pairs (74%) in the measured order, where the mark was 75% and chance gives 50%. Those cases rest on seven slabs, and no other ligand or sort of surface was tested. With two or more ligands on the atom, one search alone can miss a far lower form. "], "members": [{"member": "1", "note": "[Ga with 1 acnac] → [vacancy] + GaF₂(acnac). In r²SCAN+rVV10 the vacancy can heal by 1.2 eV. The whole face can rebuild to a lower form.", "r²SCAN+rVV10": 5.16, "HSE06-D3(BJ)": 4.61, "rev-vdW-DF2": 4.15, "RPBE": 1.72, "ωB97M-V": 5.14}, {"member": "2", "note": "[Ga with 2 acnac] → [vacancy] + GaF(acnac)₂. By a learned potential, the surface with 2 acnac on its Ga atom and 2 F fewer is metastable by about 0.9 eV. In r²SCAN+rVV10 the vacancy can heal by 1.2 eV. The whole face can rebuild to a lower form.", "r²SCAN+rVV10": 5.44, "HSE06-D3(BJ)": 4.96, "rev-vdW-DF2": 4.39, "RPBE": 1.08, "ωB97M-V": 5.56}, {"member": "3", "note": "[Ga with 3 acnac] → [vacancy] + Ga(acnac)₃. With 3 acnac, the Ga atom has moved 3.3 Å from its site, and is already partly removed. By a learned potential, the surface with 3 acnac on its Ga atom and 3 F fewer is metastable by about 0.5 eV. In r²SCAN+rVV10 the vacancy can heal by 1.2 eV. The whole face can rebuild to a lower form.", "r²SCAN+rVV10": 6.13, "HSE06-D3(BJ)": 5.86, "rev-vdW-DF2": 5.25, "RPBE": 1.54, "ωB97M-V": 6.29}], "agreement": {"margin": 0.03, "all methods but RPBE": {"on_each_member's_sign": {"agree": 3, "disagree": 0}, "on_each_pair's_order": {"agree": 3, "disagree": 0}}, "all methods": {"on_each_member's_sign": {"agree": 3, "disagree": 0}, "on_each_pair's_order": {"agree": 1, "disagree": 2}}, "HSE06-D3(BJ) against r²SCAN+rVV10": {"on_each_member's_sign": {"agree": 3, "disagree": 0}, "on_each_pair's_order": {"agree": 3, "disagree": 0}, "mean_difference": -0.433, "mean_absolute_difference_as_percent_of_the_mean_size": 7.8, "mean_absolute_difference_in_changes_between_members_as_percent_of_their_mean_size": 28.9}, "rev-vdW-DF2 against r²SCAN+rVV10": {"on_each_member's_sign": {"agree": 3, "disagree": 0}, "on_each_pair's_order": {"agree": 3, "disagree": 0}, "mean_difference": -0.98, "mean_absolute_difference_as_percent_of_the_mean_size": 17.6, "mean_absolute_difference_in_changes_between_members_as_percent_of_their_mean_size": 17.5}, "ωB97M-V against r²SCAN+rVV10": {"on_each_member's_sign": {"agree": 3, "disagree": 0}, "on_each_pair's_order": {"agree": 3, "disagree": 0}, "mean_difference": 0.0867, "mean_absolute_difference_as_percent_of_the_mean_size": 1.8, "mean_absolute_difference_in_changes_between_members_as_percent_of_their_mean_size": 18.6}, "RPBE against r²SCAN+rVV10": {"on_each_member's_sign": {"agree": 3, "disagree": 0}, "on_each_pair's_order": {"agree": 1, "disagree": 2}, "mean_difference": -4.13, "mean_absolute_difference_as_percent_of_the_mean_size": 74.1, "mean_absolute_difference_in_changes_between_members_as_percent_of_their_mean_size": 118.6}}}, {"quantity": "the energy of the whole removal from this site, in eV", "methods_and_checks": ["A model of a step in thermal atomic layer etching. Materials and reagents are varied systematically, so this pair needn't be a known or workable etch. Each value is the energy of its equation's right side less the left, so a large positive one is a very unfavourable step. What isn't in square brackets is a gas. Each gas is the one written molecule, though some would condense or form dimers, as those of Al and Ga do strongly. Plane-wave PAW DFT, with no zero-point terms. Learned potentials proposed the structures, r²SCAN+rVV10 converged them, and any other method is a single point on those. RPBE has no dispersion term, so can put a state that dispersion binds, as it does a large adsorbed molecule, far too high. This sort missed our check against the temperatures at which chlorosilanes and TiCl₄ begin to etch fluoride powders, which tests only an order. Over 17 cases, the energy of an atom's whole removal from one flat face in r²SCAN+rVV10 put 28 of 38 like pairs (74%) in the measured order, where the mark was 75% and chance gives 50%. Those cases rest on seven slabs, and no other ligand or sort of surface was tested. With two or more ligands on the atom, one search alone can miss a far lower form. "], "members": [{"member": "1", "note": "[surface] + Hacnac → [vacancy] + GaF₂(acnac) + HF. In r²SCAN+rVV10 the vacancy can heal by 1.2 eV. The whole face can rebuild to a lower form.", "r²SCAN+rVV10": 3.81, "HSE06-D3(BJ)": 3.2, "rev-vdW-DF2": 2.99, "RPBE": 1.42, "ωB97M-V": 3.75}, {"member": "2", "note": "[surface] + 2 Hacnac → [vacancy] + GaF(acnac)₂ + 2 HF. In r²SCAN+rVV10 the vacancy can heal by 1.2 eV. The whole face can rebuild to a lower form.", "r²SCAN+rVV10": 3.75, "HSE06-D3(BJ)": 3.17, "rev-vdW-DF2": 3.02, "RPBE": 1.7, "ωB97M-V": 3.68}, {"member": "3", "note": "[surface] + 3 Hacnac → [vacancy] + Ga(acnac)₃ + 3 HF. In r²SCAN+rVV10 the vacancy can heal by 1.2 eV. The whole face can rebuild to a lower form.", "r²SCAN+rVV10": 4.16, "HSE06-D3(BJ)": 3.6, "rev-vdW-DF2": 3.47, "RPBE": 2.54, "ωB97M-V": 4.04}], "agreement": {"margin": 0.03, "all methods but RPBE": {"on_each_member's_sign": {"agree": 3, "disagree": 0}, "on_each_pair's_order": {"agree": 2, "disagree": 0, "too_close_to_tell": 1}}, "all methods": {"on_each_member's_sign": {"agree": 3, "disagree": 0}, "on_each_pair's_order": {"agree": 2, "disagree": 1}}, "HSE06-D3(BJ) against r²SCAN+rVV10": {"on_each_member's_sign": {"agree": 3, "disagree": 0}, "on_each_pair's_order": {"agree": 2, "disagree": 0, "too_close_to_tell": 1}, "mean_difference": -0.583, "mean_absolute_difference_as_percent_of_the_mean_size": 14.9, "mean_absolute_difference_in_changes_between_members_as_percent_of_their_mean_size": 12.2}, "rev-vdW-DF2 against r²SCAN+rVV10": {"on_each_member's_sign": {"agree": 3, "disagree": 0}, "on_each_pair's_order": {"agree": 2, "disagree": 0, "too_close_to_tell": 1}, "mean_difference": -0.747, "mean_absolute_difference_as_percent_of_the_mean_size": 19.1, "mean_absolute_difference_in_changes_between_members_as_percent_of_their_mean_size": 31.7}, "ωB97M-V against r²SCAN+rVV10": {"on_each_member's_sign": {"agree": 3, "disagree": 0}, "on_each_pair's_order": {"agree": 3, "disagree": 0}, "mean_difference": -0.0833, "mean_absolute_difference_as_percent_of_the_mean_size": 2.1, "mean_absolute_difference_in_changes_between_members_as_percent_of_their_mean_size": 14.6}, "RPBE against r²SCAN+rVV10": {"on_each_member's_sign": {"agree": 3, "disagree": 0}, "on_each_pair's_order": {"agree": 2, "disagree": 1}, "mean_difference": -2.02, "mean_absolute_difference_as_percent_of_the_mean_size": 51.7, "mean_absolute_difference_in_changes_between_members_as_percent_of_their_mean_size": 187.8}}}]}